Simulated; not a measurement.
{"formula": "FeAuAl2", "space_group": "P4/mmm", "property": "Mössbauer parameters", "of": {"nucleus": "197Au"}, "method": {"name": "r²SCAN", "program": "dft", "known_error": "Those of linear gold(I) were 11 to 38% too small, and those of square-planar gold(III) up to 1.9 mm/s off, most of all where the measured one is near zero. These runs use the DFT code's usual PAW data, as the ground state did."}, "notes": ["The hyperfine field rests on the calculated magnetic order, leaves out its orbital and dipolar parts, which can be as large, and isn't given as a value. It has hardly been tested at this nucleus, and may be several times off.", "Spin–orbit coupling is left out, which can move the gradients at and beside Au. In our tests it moved some heavy elements' by next to nothing, and Bi's in Bi₂Se₃ by over half.", "The gradients are those of the magnetic state, whose order, uneven filling of the orbitals or slight distortion can give a site a gradient or an asymmetry that the structure's symmetry forbids.", "The line was fitted to shifts from −1.47 to +2.45 mm/s, so one outside that range may be further off.", "The remaining notes are on the crystal's structure and ground state.", "r²SCAN puts the magnetic metals Cr, Fe and Co too low in energy beside many of their compounds, so one that has been made can seem unstable, most of all where that element is among its competing phases.", "r²SCAN can give a metal moments that are too large, or that the real one lacks, and can choose the wrong order."], "structure": {"cell": {"a": 4.145, "c": 3.311}, "sites": [["Fe", "1a", 0, 0, 0], ["Au", "1c", 0.5, 0.5, 0], ["Al", "2e", 0, 0.5, 0.5]], "relaxed_in": "r²SCAN", "starting_structure": "a calculated one from the Alexandria database"}, "values": {"sites": {"Au": {"isomer_shift_mm_per_s": null, "quadrupole_splitting_mm_per_s": 1.95, "Vzz_1e21_V_per_m2": 18.4, "asymmetry": 0, "Vzz_axis": "along c", "contact_hyperfine_field_T": null}}}, "ground_state": {"method": "r²SCAN", "program": "dft", "energy_above_hull_meV_per_atom": 91, "magnetic_order": "antiferromagnetic"}, "notes_on_the_results": {"notes": ["The parameters are for atoms at rest. Velocities are for the γ ray of 77.3 keV. The splitting has the sign of eQVzz, for the ground level's tabulated quadrupole moment Q of +547 mb (Stone, IAEA, INDC(NDS)-0833, 2021).", "At Au the isomer shift comes out as +4.46 mm/s.", "At Au the calculation gives a contact hyperfine field of zero.", "By Löwdin's projections in the DFT code, Au's d orbitals hold 9.55 electrons, and dxy + dx²−y² − (dxz + dyz)/2 − dz² is −0.01, with z along the axis of Vzz. These counts move charge from anions to cations, so they compare only between sites with like neighbours, and to about 0.03 electron. A positive imbalance makes Vzz more positive, but uneven p orbitals, which aren't counted, often outweigh it.", "The isomer shift is against a source in Pt, from the density at the nucleus by a straight line that is fitted to the measured shifts of 12 sites. It misses those by nearly a fifth of their range, so the shift isn't given as a value."]}, "run_times": {"this_property": ["r²SCAN single point with electric field gradients (8 atoms, 16×16×16 k-mesh, spin-polarised): 1.9 min on 4 vCPUs (Intel Xeon).", "r²SCAN single point with electric field gradients on a coarser k-mesh as a check (8 atoms, 12×12×12 k-mesh, spin-polarised): 3.2 min on 4 vCPUs (Intel Xeon).", "r²SCAN single point (8 atoms, 720 k-points, spin-polarised): 37 s on 4 vCPUs (Intel Xeon).", "Together these used 23 vCPU-minutes."]}}